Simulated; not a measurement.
{"formula": "Hf5TiN5", "space_group": "C2/m", "property": "orbital make-up of the electronic states", "method": {"name": "r²SCAN, with Löwdin's projections of the states", "program": "our DFT code", "known_error": "In our tests on 61 crystals, our DFT code and VASP agreed within 0.05 eV on a centre and 1 point on a share nine times in ten, but another choice of orbitals often changes a share by 10 to 60% of itself, and typically moves a centre by 0.1 eV, or by 0.3 for an early metal's d and 0.7 for a metal's p."}, "notes": ["Our DFT code projects the states on free atoms' orbitals, made orthogonal by Löwdin's method, and our own script averages over energy, so counts and shares are approximate.", "A shell's centre is the mean energy of the middle 80% of its filled states, over all its element's atoms, and its marks are the means around their 10% and 90% points. Its count includes its share of the bonds, so a formally empty shell has one too.", "What a shell has below the lowest energy that is counted, as in the 2s bands of N, O and F, is left out, so its count can be short.", "Energies are from the Fermi level, and states are counted down to −12 eV. A shell may have gaps between its marks, so its centre is a mean and needn't be a level. Weight in a distant band can pull a mark far out, and the centre too.", "Densities of states are of both spins, and are converged to about 5%, except beside narrow peaks and in dips. Those at the Fermi level are averaged over about 0.1 eV, so beside a steep edge they take in its tail.", "The rest of the states lies in shells that aren't named, such as most elements' outer s, or in no orbital, as between the atoms. Most metals' empty p shells aren't projected on, so their neighbours' counts and shares take in part of that weight.", "These states are calculated without spin–orbit coupling, which would split Hf 5d."], "structure": {"cell": {"a": 9.977, "b": 4.524, "c": 6.31, "beta": 108.8}, "sites": [["Hf", "2a", 0, 0, 0], ["Hf", "4i", 0.3313, 0, 0.1699], ["Hf", "4i", 0.332, 0, 0.6634], ["Ti", "2c", 0, 0, 0.5], ["N", "2d", 0, 0.5, 0.5], ["N", "4i", 0.1643, 0, 0.8279], ["N", "4i", 0.168, 0, 0.3388]], "relaxed_in": "r²SCAN", "starting_structure": "a calculated one from the Alexandria database"}, "values": {"filled_shells": {"Hf 5d": {"electrons_per_atom": 2.5, "centre_eV": -3.74, "lower_mark_eV": -7.0, "upper_mark_eV": -0.5}, "Ti 3d": {"electrons_per_atom": 2.5, "centre_eV": -3.44, "lower_mark_eV": -6.5, "upper_mark_eV": -0.3}, "N 2p": {"electrons_per_atom": 4.1, "centre_eV": -5.58, "lower_mark_eV": -7.2, "upper_mark_eV": -3.9}}, "states_at_the_fermi_level_per_eV_per_atom": 0.34, "mean_states_per_eV_per_atom_in_ranges_from_the_fermi_level": {"−1.5 to 0 eV": 0.31, "−0.3 to 0 eV": 0.38, "0 to 0.3 eV": 0.39, "0 to 1.5 eV": 0.47}, "shares_at_the_fermi_level_percent": {"Hf 5d": 58, "Ti 3d": 25, "N 2p": 12, "the rest": 5}, "states_at_the_fermi_level_per_eV_per_atom_of_its_element": {"Hf 5d": 0.44, "Ti 3d": 0.93, "N 2p": 0.093}}, "ground_state": {"method": "r²SCAN", "program": "our DFT code", "energy_above_hull_meV_per_atom": 71, "magnetic_order": "none"}, "notes_on_the_results": {"notes": ["Within 1.5 eV of the Fermi level the density of states, per eV and atom and averaged over about 0.1 eV, is highest (0.59) at +0.90 eV. Within 1.5 eV of the Fermi level it is lowest (0.24) at the lower end of that range."]}, "run_times": {"this_property": ["Our DFT code, r²SCAN single point with density of states (11 atoms, 486 k-points, 2,816-point k-mesh for the density of states): 49 s on 16 vCPUs (AMD EPYC)."]}}